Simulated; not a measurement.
{"material": "amorphous Nb₂Zr₂O₉ on GaN", "family": "amorphous insulators on GaN and silicon carbide", "design": {"channel": "GaN", "host": "Zr", "guest": "Nb", "share": 0.5, "nitrogen": 0}, "what": "one periodic stack of amorphous Nb₂Zr₂O₉ and GaN(0001), with two interfaces", "formula": "Ga120Nb16Zr16H18N120O81", "method": "Quenched from the melt with the learned potential PET-MAD, and partly relaxed in r²SCAN with the channel's inner planes held. The barriers use this stack's line-up, HSE06 edges for the channel, and dielectric-dependent PBE0 edges for the vibrating glass. The channel is two mirrored halves, whose backs are capped with hydrogen and face each other across a gap.", "check_against_measurements": {"summary": "Barriers for holes were compared with 18 photoemission values from three groups, mostly of simple oxides on GaN. A change of insulator within one group's values was 0.63 eV off, against 1.03 eV for predicting no change, but among the metal oxides alone it was hardly better than predicting no change. Barriers for electrons failed the same check (1.6 eV off, no better than no change), and oxynitrides, the interface's own dipole and the other properties are unchecked.", "properties": {"barrier for holes": {"bar": "missed, with an error in a change of 0.63 eV, where 0.5 was allowed and predicting no change gives 1.03", "least_change_taken_as_resolved": "0.65 eV"}}, "failed": {"barrier for electrons": "an error in a change of 1.63 eV, against a bar of 0.50 and 1.60 for predicting no change"}}, "known_limit": "Against 12 measured cases on GaN and SiC, ten of this method's conduction edges were within about 0.8 eV, as often high as low. MgO's was about 3 eV too low, and that of an oxide of Al and Ti 1.5 eV too high. So a change in the barrier for electrons between insulators was no better than predicting none.", "caveats": ["By our own rule, a cell is partly crystallised if its cations' strongest Bragg peak is over half a perfect crystal's. Glassy ones have 0.15 to 0.4 of it, and some lie between.", "The hybrid's gaps of these glasses can miss those of real films by about 2 eV either way. Silica's is 9.9 eV against a measured 8.9 (Afanas'ev and Stesmans, 2000), and MgO's barriers on GaN are 2.3 eV for holes and 0.1 for electrons, against a measured 1.2 and 2.8 (Supardan and colleagues, 2019)."], "against_photoemission": "This very pair wasn't compared. In the check's ZrO₂ on GaN, the insulator's conduction edge over the channel's valence edge is 0.32 eV below one group's measured value, and the barrier for holes is 0.75 eV above one group's measured value. This design may miss by another amount.", "quench_ps": 13.8, "partly_crystallised": false, "strongest_bragg_peak_of_the_cations": 0.447, "barriers_ev": {"electrons": 1.283, "holes": 0.906}, "r2scan_gap_at_one_k_point_ev": 2.149, "largest_force_left_ev_angstrom": 0.073, "structure_from_learned_potential": {"lattice_angstrom": [[9.567, 5.524, 0.0], [-9.567, 5.524, 0.0], [0.0, 0.0, 47.61]], "sites_fractional": [["Ga", 0.0052, 0.5027, 0.5873], ["Ga", 0.1649, 0.834, 0.591], ["Ga", 0.0021, 0.0041, 0.5899], ["Ga", 0.1673, 0.3356, 0.5882], ["Ga", 0.3376, 0.6706, 0.5888], ["Ga", 0.3322, 0.1685, 0.5893], ["Ga", 0.5008, 0.4998, 0.589], ["Ga", 0.6717, 0.8394, 0.5894], ["Ga", 0.5008, 0.0039, 0.5883], ["Ga", 0.6677, 0.3336, 0.5857], ["Ga", 0.8345, 0.6658, 0.5905], ["Ga", 0.8344, 0.1705, 0.5891], ["N", 0.1722, 0.6733, 0.5758], ["N", 0.3308, 0.0004, 0.5768], ["N", 0.1667, 0.1686, 0.5754], ["N", 0.3354, 0.5031, 0.5758], ["N", 0.5048, 0.8376, 0.5755], ["N", 0.499, 0.3329, 0.5753], ["N", 0.6687, 0.669, 0.5777], ["N", 0.8366, 0.0041, 0.5761], ["N", 0.6676, 0.1655, 0.5745], ["N", 0.8366, 0.5027, 0.5752], ["N", 0.9992, 0.8347, 0.5768], ["N", 0.0014, 0.3348, 0.5754], ["Ga", 0.1681, 0.6686, 0.5347], ["Ga", 0.3325, 0.9997, 0.5352], ["Ga", 0.1664, 0.1665, 0.5346], ["Ga", 0.3336, 0.5006, 0.5347], ["Ga", 0.5009, 0.834, 0.5347], ["Ga", 0.4991, 0.3329, 0.5344], ["Ga", 0.6673, 0.6672, 0.5354], ["Ga", 0.834, 0.0006, 0.5349], ["Ga", 0.6669, 0.1657, 0.534], ["Ga", 0.8342, 0.5011, 0.5343], ["Ga", 0.0001, 0.8336, 0.5354], ["Ga", 0.0, 0.3331, 0.5344], ["N", 0.0, 0.5, 0.5213], ["N", 0.1667, 0.8333, 0.5213], ["N", 0.0, 0.0, 0.5213], ["N", 0.1667, 0.3333, 0.5213], ["N", 0.3333, 0.6667, 0.5213], ["N", 0.3333, 0.1667, 0.5213], ["N", 0.5, 0.5, 0.5213], ["N", 0.6667, 0.8333, 0.5213], ["N", 0.5, 0.0, 0.5213], ["N", 0.6667, 0.3333, 0.5213], ["N", 0.8333, 0.6667, 0.5213], ["N", 0.8333, 0.1667, 0.5213], ["Ga", 0.0, 0.5, 0.4802], ["Ga", 0.1667, 0.8333, 0.4802], ["Ga", 0.0, 0.0, 0.4802], ["Ga", 0.1667, 0.3333, 0.4802], ["Ga", 0.3333, 0.6667, 0.4802], ["Ga", 0.3333, 0.1667, 0.4802], ["Ga", 0.5, 0.5, 0.4802], ["Ga", 0.6667, 0.8333, 0.4802], ["Ga", 0.5, 0.0, 0.4802], ["Ga", 0.6667, 0.3333, 0.4802], ["Ga", 0.8333, 0.6667, 0.4802], ["Ga", 0.8333, 0.1667, 0.4802], ["N", 0.1667, 0.6667, 0.4668], ["N", 0.3333, 1.0, 0.4668], ["N", 0.1667, 0.1667, 0.4668], ["N", 0.3333, 0.5, 0.4668], ["N", 0.5, 0.8333, 0.4668], ["N", 0.5, 0.3333, 0.4668], ["N", 0.6667, 0.6667, 0.4668], ["N", 0.8333, 1.0, 0.4668], ["N", 0.6667, 0.1667, 0.4668], ["N", 0.8333, 0.5, 0.4668], ["N", 0.0, 0.8333, 0.4668], ["N", 1.0, 0.3333, 0.4668], ["Ga", 0.1667, 0.6667, 0.4257], ["Ga", 0.3333, 1.0, 0.4257], ["Ga", 0.1667, 0.1667, 0.4257], ["Ga", 0.3333, 0.5, 0.4257], ["Ga", 0.5, 0.8333, 0.4257], ["Ga", 0.5, 0.3333, 0.4257], ["Ga", 0.6667, 0.6667, 0.4257], ["Ga", 0.8333, 1.0, 0.4257], ["Ga", 0.6667, 0.1667, 0.4257], ["Ga", 0.8333, 0.5, 0.4257], ["Ga", 0.0, 0.8333, 0.4257], ["Ga", 1.0, 0.3333, 0.4257], ["N", 0.0, 0.5, 0.4122], ["N", 0.1667, 0.8333, 0.4122], ["N", 0.0, 0.0, 0.4122], ["N", 0.1667, 0.3333, 0.4122], ["N", 0.3333, 0.6667, 0.4122], ["N", 0.3333, 0.1667, 0.4122], ["N", 0.5, 0.5, 0.4122], ["N", 0.6667, 0.8333, 0.4122], ["N", 0.5, 0.0, 0.4122], ["N", 0.6667, 0.3333, 0.4122], ["N", 0.8333, 0.6667, 0.4122], ["N", 0.8333, 0.1667, 0.4122], ["Ga", 0.0, 0.5, 0.3711], ["Ga", 0.1667, 0.8333, 0.3711], ["Ga", 0.0, 0.0, 0.3711], ["Ga", 0.1667, 0.3333, 0.3711], ["Ga", 0.3333, 0.6667, 0.3711], ["Ga", 0.3333, 0.1667, 0.3711], ["Ga", 0.5, 0.5, 0.3711], ["Ga", 0.6667, 0.8333, 0.3711], ["Ga", 0.5, 0.0, 0.3711], ["Ga", 0.6667, 0.3333, 0.3711], ["Ga", 0.8333, 0.6667, 0.3711], ["Ga", 0.8333, 0.1667, 0.3711], ["N", 0.1667, 0.6667, 0.3577], ["N", 0.3333, 1.0, 0.3577], ["N", 0.1667, 0.1667, 0.3577], ["N", 0.3333, 0.5, 0.3577], ["N", 0.5, 0.8333, 0.3577], ["N", 0.5, 0.3333, 0.3577], ["N", 0.6667, 0.6667, 0.3577], ["N", 0.8333, 1.0, 0.3577], ["N", 0.6667, 0.1667, 0.3577], ["N", 0.8333, 0.5, 0.3577], ["N", 0.0, 0.8333, 0.3577], ["N", 1.0, 0.3333, 0.3577], ["H", 0.3333, 1.0, 0.3362], ["H", 0.1667, 0.1667, 0.3362], ["H", 0.3333, 0.5, 0.3362], ["H", 0.5, 0.8333, 0.3362], ["H", 0.6667, 0.6667, 0.3362], ["H", 0.6667, 0.1667, 0.3362], ["H", 0.8333, 0.5, 0.3362], ["H", 0.0, 0.8333, 0.3362], ["H", 1.0, 0.3333, 0.3362], ["Ga", 0.0034, 0.5056, 0.9997], ["Ga", 0.1699, 0.8373, 0.0009], ["Ga", 0.0019, 0.0049, 0.9995], ["Ga", 0.1658, 0.3342, 0.9995], ["Ga", 0.3353, 0.6718, 0.0012], ["Ga", 0.3371, 0.1737, 0.0006], ["Ga", 0.4996, 0.5043, 0.9991], ["Ga", 0.669, 0.8353, 0.9996], ["Ga", 0.5047, 0.0092, 0.0016], ["Ga", 0.6686, 0.3388, 0.9998], ["Ga", 0.8332, 0.673, 0.9965], ["Ga", 0.8316, 0.1662, 0.0029], ["N", 0.1691, 0.6698, 0.0144], ["N", 0.3356, 0.0058, 0.0137], ["N", 0.1687, 0.1713, 0.0136], ["N", 0.3319, 0.5018, 0.013], ["N", 0.5025, 0.8382, 0.0136], ["N", 0.5048, 0.3418, 0.0138], ["N", 0.6665, 0.6682, 0.0129], ["N", 0.8331, 0.9993, 0.0142], ["N", 0.6695, 0.1751, 0.0151], ["N", 0.8362, 0.5075, 0.0118], ["N", 0.0005, 0.8366, 0.0123], ["N", 0.0015, 0.337, 0.0132], ["Ga", 0.167, 0.6669, 0.0549], ["Ga", 0.3336, 0.0008, 0.0546], ["Ga", 0.1669, 0.1672, 0.0544], ["Ga", 0.3334, 0.4999, 0.0542], ["Ga", 0.5008, 0.8339, 0.0545], ["Ga", 0.5012, 0.3349, 0.0544], ["Ga", 0.6669, 0.6665, 0.0538], ["Ga", 0.8332, 0.999, 0.0548], ["Ga", 0.6669, 0.1682, 0.0553], ["Ga", 0.8337, 0.5016, 0.0535], ["Ga", 0.9992, 0.8332, 0.0537], ["Ga", 0.0011, 0.3346, 0.0544], ["N", 0.0, 0.5, 0.068], ["N", 0.1667, 0.8333, 0.068], ["N", 0.0, 0.0, 0.068], ["N", 0.1667, 0.3333, 0.068], ["N", 0.3333, 0.6667, 0.068], ["N", 0.3333, 0.1667, 0.068], ["N", 0.5, 0.5, 0.068], ["N", 0.6667, 0.8333, 0.068], ["N", 0.5, 0.0, 0.068], ["N", 0.6667, 0.3333, 0.068], ["N", 0.8333, 0.6667, 0.068], ["N", 0.8333, 0.1667, 0.068], ["Ga", 0.0, 0.5, 0.1091], ["Ga", 0.1667, 0.8333, 0.1091], ["Ga", 0.0, 0.0, 0.1091], ["Ga", 0.1667, 0.3333, 0.1091], ["Ga", 0.3333, 0.6667, 0.1091], ["Ga", 0.3333, 0.1667, 0.1091], ["Ga", 0.5, 0.5, 0.1091], ["Ga", 0.6667, 0.8333, 0.1091], ["Ga", 0.5, 0.0, 0.1091], ["Ga", 0.6667, 0.3333, 0.1091], ["Ga", 0.8333, 0.6667, 0.1091], ["Ga", 0.8333, 0.1667, 0.1091], ["N", 0.1667, 0.6667, 0.1225], ["N", 0.3333, 1.0, 0.1225], ["N", 0.1667, 0.1667, 0.1225], ["N", 0.3333, 0.5, 0.1225], ["N", 0.5, 0.8333, 0.1225], ["N", 0.5, 0.3333, 0.1225], ["N", 0.6667, 0.6667, 0.1225], ["N", 0.8333, 1.0, 0.1225], ["N", 0.6667, 0.1667, 0.1225], ["N", 0.8333, 0.5, 0.1225], ["N", 0.0, 0.8333, 0.1225], ["N", 1.0, 0.3333, 0.1225], ["Ga", 0.1667, 0.6667, 0.1637], ["Ga", 0.3333, 1.0, 0.1637], ["Ga", 0.1667, 0.1667, 0.1637], ["Ga", 0.3333, 0.5, 0.1637], ["Ga", 0.5, 0.8333, 0.1637], ["Ga", 0.5, 0.3333, 0.1637], ["Ga", 0.6667, 0.6667, 0.1637], ["Ga", 0.8333, 1.0, 0.1637], ["Ga", 0.6667, 0.1667, 0.1637], ["Ga", 0.8333, 0.5, 0.1637], ["Ga", 0.0, 0.8333, 0.1637], ["Ga", 1.0, 0.3333, 0.1637], ["N", 0.0, 0.5, 0.1771], ["N", 0.1667, 0.8333, 0.1771], ["N", 0.0, 0.0, 0.1771], ["N", 0.1667, 0.3333, 0.1771], ["N", 0.3333, 0.6667, 0.1771], ["N", 0.3333, 0.1667, 0.1771], ["N", 0.5, 0.5, 0.1771], ["N", 0.6667, 0.8333, 0.1771], ["N", 0.5, 0.0, 0.1771], ["N", 0.6667, 0.3333, 0.1771], ["N", 0.8333, 0.6667, 0.1771], ["N", 0.8333, 0.1667, 0.1771], ["Ga", 0.0, 0.5, 0.2182], ["Ga", 0.1667, 0.8333, 0.2182], ["Ga", 0.0, 0.0, 0.2182], ["Ga", 0.1667, 0.3333, 0.2182], ["Ga", 0.3333, 0.6667, 0.2182], ["Ga", 0.3333, 0.1667, 0.2182], ["Ga", 0.5, 0.5, 0.2182], ["Ga", 0.6667, 0.8333, 0.2182], ["Ga", 0.5, 0.0, 0.2182], ["Ga", 0.6667, 0.3333, 0.2182], ["Ga", 0.8333, 0.6667, 0.2182], ["Ga", 0.8333, 0.1667, 0.2182], ["N", 0.1667, 0.6667, 0.2316], ["N", 0.3333, 1.0, 0.2316], ["N", 0.1667, 0.1667, 0.2316], ["N", 0.3333, 0.5, 0.2316], ["N", 0.5, 0.8333, 0.2316], ["N", 0.5, 0.3333, 0.2316], ["N", 0.6667, 0.6667, 0.2316], ["N", 0.8333, 1.0, 0.2316], ["N", 0.6667, 0.1667, 0.2316], ["N", 0.8333, 0.5, 0.2316], ["N", 0.0, 0.8333, 0.2316], ["N", 1.0, 0.3333, 0.2316], ["H", 0.3333, 1.0, 0.2531], ["H", 0.1667, 0.1667, 0.2531], ["H", 0.3333, 0.5, 0.2531], ["H", 0.5, 0.8333, 0.2531], ["H", 0.6667, 0.6667, 0.2531], ["H", 0.6667, 0.1667, 0.2531], ["H", 0.8333, 0.5, 0.2531], ["H", 0.0, 0.8333, 0.2531], ["H", 1.0, 0.3333, 0.2531], ["O", 0.6725, 0.5934, 0.7724], ["O", 0.6069, 0.0299, 0.9144], ["Nb", 0.9304, 0.6703, 0.8764], ["Nb", 0.7308, 0.249, 0.6532], ["O", 0.0436, 0.529, 0.6254], ["Nb", 0.2158, 0.1403, 0.8774], ["O", 0.0042, 0.0444, 0.9626], ["O", 0.4188, 0.0685, 0.8188], ["O", 0.01, 0.9069, 0.7435], ["O", 0.8845, 0.3758, 0.8267], ["O", 0.4199, 0.2443, 0.7271], ["Zr", 0.8634, 0.0321, 0.6561], ["O", 0.8213, 0.9739, 0.9149], ["O", 0.8469, 0.646, 0.6294], ["O", 0.1842, 0.3411, 0.6272], ["O", 0.8261, 0.1662, 0.9646], ["O", 0.6833, 0.873, 0.6294], ["O", 0.7584, 0.8956, 0.6883], ["O", 0.5355, 0.7419, 0.9084], ["Zr", 0.5114, 0.7801, 0.8647], ["O", 0.4575, 0.4988, 0.7402], ["O", 0.4868, 0.9719, 0.8668], ["O", 0.0735, 0.7506, 0.8523], ["O", 0.8642, 0.2697, 0.9183], ["O", 0.5688, 0.4601, 0.8229], ["Nb", 0.3277, 0.3521, 0.6481], ["O", 0.5097, 0.602, 0.8561], ["Nb", 0.4392, 0.1216, 0.7011], ["Nb", 0.563, 0.6866, 0.7575], ["Zr", 0.8784, 0.0039, 0.8727], ["O", 0.8372, 0.1571, 0.8648], ["O", 0.34, 0.8632, 0.918], ["O", 0.8756, 0.7794, 0.8052], ["Nb", 0.5123, 0.8566, 0.6456], ["O", 0.0381, 0.6744, 0.6843], ["O", 0.008, 0.9633, 0.6818], ["O", 0.3517, 0.7445, 0.8406], ["O", 0.346, 0.4622, 0.6801], ["Zr", 0.282, 0.8764, 0.8349], ["Zr", 0.5129, 0.8562, 0.94], ["O", 0.1809, 0.8404, 0.7982], ["O", 0.3463, 0.6773, 0.9612], ["O", 0.3316, 0.1463, 0.9099], ["Zr", 0.0124, 0.7902, 0.7777], ["O", 0.1334, 0.8254, 0.6312], ["Nb", 0.5137, 0.2597, 0.8124], ["Nb", 0.985, 0.6257, 0.6478], ["O", 0.6891, 0.0658, 0.6708], ["O", 0.8225, 0.6768, 0.7063], ["Nb", 0.4285, 0.0331, 0.8974], ["O", 0.5245, 0.0468, 0.7211], ["Nb", 0.1487, 0.6821, 0.9378], ["O", 0.289, 0.9729, 0.6831], ["O", 0.4773, 0.7735, 0.739], ["O", 0.878, 0.8005, 0.8943], ["Zr", 0.9015, 0.5391, 0.7171], ["Zr", 0.3174, 0.346, 0.7144], ["Nb", 0.31, 0.4913, 0.937], ["O", 0.7631, 0.6134, 0.8546], ["Zr", 0.7332, 0.7355, 0.9266], ["O", 0.2184, 0.5646, 0.9166], ["Nb", 0.804, 0.3127, 0.8582], ["O", 0.0832, 0.1695, 0.8995], ["O", 0.4763, 0.5031, 0.9597], ["O", 0.9931, 0.4191, 0.7205], ["O", 0.4953, 0.9988, 0.6277], ["O", 0.0372, 0.6988, 0.9122], ["O", 0.4127, 0.2821, 0.7839], ["O", 0.1334, 0.2594, 0.7325], ["O", 0.554, 0.723, 0.7947], ["O", 0.3611, 0.4011, 0.9113], ["O", 0.4858, 0.4647, 0.6274], ["Nb", 0.885, 0.8555, 0.7134], ["O", 0.5426, 0.0276, 0.9638], ["O", 0.7284, 0.8324, 0.7391], ["O", 0.1866, 0.8249, 0.9632], ["O", 0.8558, 0.422, 0.6688], ["O", 0.708, 0.4011, 0.7261], ["O", 0.655, 0.31, 0.7866], ["O", 0.0016, 0.0118, 0.629], ["O", 0.0574, 0.0346, 0.8542], ["O", 0.837, 0.1796, 0.6283], ["O", 0.5777, 0.232, 0.9114], ["O", 0.3779, 0.6991, 0.627], ["O", 0.3647, 0.2113, 0.9637], ["O", 0.6552, 0.8246, 0.9606], ["Zr", 0.5566, 0.4588, 0.8679], ["Zr", 0.6817, 0.6699, 0.8185], ["O", 0.8145, 0.6929, 0.9587], ["O", 0.4726, 0.8179, 0.6825], ["O", 0.2825, 0.208, 0.6791], ["O", 0.966, 0.6282, 0.7536], ["O", 0.1638, 0.3482, 0.9585], ["Zr", 0.6197, 0.9283, 0.7137], ["Nb", 0.9712, 0.2466, 0.7167], ["Nb", 0.7033, 0.1989, 0.9379], ["O", 0.6648, 0.331, 0.9601], ["O", 0.2711, 0.9938, 0.8702], ["O", 0.7093, 0.861, 0.8495], ["O", 0.3029, 0.1645, 0.6282], ["O", 0.5654, 0.2252, 0.6737], ["O", 0.6187, 0.2955, 0.8533], ["Zr", 0.5849, 0.3961, 0.757], ["O", 0.9822, 0.2093, 0.6791], ["O", 0.8829, 0.4783, 0.8806], ["O", 0.3539, 0.2859, 0.8574], ["Zr", 0.9658, 0.1473, 0.9351], ["Zr", 0.4846, 0.3291, 0.9347], ["Zr", 0.1686, 0.004, 0.6552], ["O", 0.6767, 0.3123, 0.6233], ["O", 0.6369, 0.531, 0.9086], ["O", 0.8053, 0.1049, 0.7295], ["O", 0.0315, 0.5362, 0.9614]]}, "structure_after_r2scan": {"lattice_angstrom": [[9.567, 5.524, 0.0], [-9.567, 5.524, 0.0], [0.0, 0.0, 47.61]], "sites_fractional": [["Ga", 0.0037, 0.5003, 0.5875], ["Ga", 0.1619, 0.8301, 0.5916], ["Ga", 0.9999, 0.0011, 0.5898], ["Ga", 0.1658, 0.3329, 0.5888], ["Ga", 0.3357, 0.6685, 0.589], ["Ga", 0.3297, 0.1646, 0.5896], ["Ga", 0.4985, 0.4963, 0.5895], ["Ga", 0.669, 0.836, 0.5896], ["Ga", 0.4989, 0.001, 0.5886], ["Ga", 0.6659, 0.3306, 0.586], ["Ga", 0.8333, 0.6632, 0.591], ["Ga", 0.8325, 0.1672, 0.5893], ["N", 0.1704, 0.6707, 0.5758], ["N", 0.3288, 0.997, 0.5769], ["N", 0.1651, 0.1664, 0.5754], ["N", 0.3338, 0.5006, 0.5761], ["N", 0.5032, 0.8353, 0.5755], ["N", 0.4973, 0.33, 0.5754], ["N", 0.6667, 0.6657, 0.5778], ["N", 0.8342, 0.0009, 0.576], ["N", 0.6661, 0.1631, 0.5745], ["N", 0.8349, 0.4999, 0.5753], ["N", 0.9973, 0.8319, 0.5768], ["N", 0.0, 0.3321, 0.5756], ["Ga", 0.1679, 0.6684, 0.5349], ["Ga", 0.3322, 0.9992, 0.5354], ["Ga", 0.1662, 0.1664, 0.5348], ["Ga", 0.3333, 0.5002, 0.535], ["Ga", 0.5008, 0.8339, 0.5348], ["Ga", 0.4988, 0.3325, 0.5346], ["Ga", 0.6671, 0.6667, 0.5356], ["Ga", 0.8337, 0.0002, 0.535], ["Ga", 0.6667, 0.1654, 0.5342], ["Ga", 0.834, 0.5009, 0.5345], ["Ga", 0.9998, 0.8332, 0.5355], ["Ga", 1.0, 0.3328, 0.5346], ["N", 0.0, 0.5, 0.5213], ["N", 0.1667, 0.8333, 0.5213], ["N", 0.0, 0.0, 0.5213], ["N", 0.1667, 0.3333, 0.5213], ["N", 0.3333, 0.6667, 0.5213], ["N", 0.3333, 0.1667, 0.5213], ["N", 0.5, 0.5, 0.5213], ["N", 0.6667, 0.8333, 0.5213], ["N", 0.5, 0.0, 0.5213], ["N", 0.6667, 0.3333, 0.5213], ["N", 0.8333, 0.6667, 0.5213], ["N", 0.8333, 0.1667, 0.5213], ["Ga", 0.0, 0.5, 0.4802], ["Ga", 0.1667, 0.8333, 0.4802], ["Ga", 0.0, 0.0, 0.4802], ["Ga", 0.1667, 0.3333, 0.4802], ["Ga", 0.3333, 0.6667, 0.4802], ["Ga", 0.3333, 0.1667, 0.4802], ["Ga", 0.5, 0.5, 0.4802], ["Ga", 0.6667, 0.8333, 0.4802], ["Ga", 0.5, 0.0, 0.4802], ["Ga", 0.6667, 0.3333, 0.4802], ["Ga", 0.8333, 0.6667, 0.4802], ["Ga", 0.8333, 0.1667, 0.4802], ["N", 0.1667, 0.6667, 0.4668], ["N", 0.3333, 1.0, 0.4668], ["N", 0.1667, 0.1667, 0.4668], ["N", 0.3333, 0.5, 0.4668], ["N", 0.5, 0.8333, 0.4668], ["N", 0.5, 0.3333, 0.4668], ["N", 0.6667, 0.6667, 0.4668], ["N", 0.8333, 1.0, 0.4668], ["N", 0.6667, 0.1667, 0.4668], ["N", 0.8333, 0.5, 0.4668], ["N", 0.0, 0.8333, 0.4668], ["N", 1.0, 0.3333, 0.4668], ["Ga", 0.1667, 0.6667, 0.4257], ["Ga", 0.3333, 1.0, 0.4257], ["Ga", 0.1667, 0.1667, 0.4257], ["Ga", 0.3333, 0.5, 0.4257], ["Ga", 0.5, 0.8333, 0.4257], ["Ga", 0.5, 0.3333, 0.4257], ["Ga", 0.6667, 0.6667, 0.4257], ["Ga", 0.8333, 1.0, 0.4257], ["Ga", 0.6667, 0.1667, 0.4257], ["Ga", 0.8333, 0.5, 0.4257], ["Ga", 0.0, 0.8333, 0.4257], ["Ga", 1.0, 0.3333, 0.4257], ["N", 0.0, 0.5, 0.4122], ["N", 0.1667, 0.8333, 0.4122], ["N", 0.0, 0.0, 0.4122], ["N", 0.1667, 0.3333, 0.4122], ["N", 0.3333, 0.6667, 0.4122], ["N", 0.3333, 0.1667, 0.4122], ["N", 0.5, 0.5, 0.4122], ["N", 0.6667, 0.8333, 0.4122], ["N", 0.5, 0.0, 0.4122], ["N", 0.6667, 0.3333, 0.4122], ["N", 0.8333, 0.6667, 0.4122], ["N", 0.8333, 0.1667, 0.4122], ["Ga", 0.0, 0.5, 0.3711], ["Ga", 0.1667, 0.8333, 0.3711], ["Ga", 0.0, 0.0, 0.3711], ["Ga", 0.1667, 0.3333, 0.3711], ["Ga", 0.3333, 0.6667, 0.3711], ["Ga", 0.3333, 0.1667, 0.3711], ["Ga", 0.5, 0.5, 0.3711], ["Ga", 0.6667, 0.8333, 0.3711], ["Ga", 0.5, 0.0, 0.3711], ["Ga", 0.6667, 0.3333, 0.3711], ["Ga", 0.8333, 0.6667, 0.3711], ["Ga", 0.8333, 0.1667, 0.3711], ["N", 0.1667, 0.6667, 0.3577], ["N", 0.3333, 1.0, 0.3577], ["N", 0.1667, 0.1667, 0.3577], ["N", 0.3333, 0.5, 0.3577], ["N", 0.5, 0.8333, 0.3577], ["N", 0.5, 0.3333, 0.3577], ["N", 0.6667, 0.6667, 0.3577], ["N", 0.8333, 1.0, 0.3577], ["N", 0.6667, 0.1667, 0.3577], ["N", 0.8333, 0.5, 0.3577], ["N", 0.0, 0.8333, 0.3577], ["N", 1.0, 0.3333, 0.3577], ["H", 0.3333, 1.0, 0.3362], ["H", 0.1667, 0.1667, 0.3362], ["H", 0.3333, 0.5, 0.3362], ["H", 0.5, 0.8333, 0.3362], ["H", 0.6667, 0.6667, 0.3362], ["H", 0.6667, 0.1667, 0.3362], ["H", 0.8333, 0.5, 0.3362], ["H", 0.0, 0.8333, 0.3362], ["H", 1.0, 0.3333, 0.3362], ["Ga", 0.0019, 0.5012, 1.0], ["Ga", 0.1682, 0.8332, 0.0009], ["Ga", 0.0005, 0.0013, 0.9997], ["Ga", 0.1642, 0.3307, 0.9996], ["Ga", 0.3335, 0.6675, 0.0011], ["Ga", 0.3345, 0.1685, 0.0012], ["Ga", 0.4986, 0.5002, 0.9987], ["Ga", 0.6669, 0.8301, 0.9996], ["Ga", 0.5039, 0.0037, 0.0013], ["Ga", 0.6667, 0.3341, 0.9994], ["Ga", 0.8319, 0.6682, 0.9969], ["Ga", 0.8312, 0.1634, 0.0023], ["N", 0.1678, 0.6659, 0.0145], ["N", 0.3351, 0.0011, 0.0136], ["N", 0.1669, 0.1679, 0.0138], ["N", 0.3314, 0.4984, 0.0129], ["N", 0.5012, 0.8337, 0.0135], ["N", 0.5035, 0.3377, 0.0135], ["N", 0.6653, 0.664, 0.0129], ["N", 0.8311, 0.9961, 0.0139], ["N", 0.6682, 0.1709, 0.0146], ["N", 0.8342, 0.5025, 0.0118], ["N", 0.9993, 0.833, 0.0123], ["N", 1.0, 0.3331, 0.0133], ["Ga", 0.1669, 0.6665, 0.0548], ["Ga", 0.3336, 0.0001, 0.0546], ["Ga", 0.1665, 0.167, 0.0545], ["Ga", 0.3333, 0.4995, 0.0541], ["Ga", 0.5006, 0.8334, 0.0545], ["Ga", 0.5012, 0.3347, 0.0543], ["Ga", 0.6666, 0.666, 0.0539], ["Ga", 0.8328, 0.9988, 0.0546], ["Ga", 0.6668, 0.1678, 0.055], ["Ga", 0.8332, 0.5008, 0.0535], ["Ga", 0.9991, 0.8328, 0.0537], ["Ga", 0.0006, 0.3339, 0.0544], ["N", 0.0, 0.5, 0.068], ["N", 0.1667, 0.8333, 0.068], ["N", 0.0, 0.0, 0.068], ["N", 0.1667, 0.3333, 0.068], ["N", 0.3333, 0.6667, 0.068], ["N", 0.3333, 0.1667, 0.068], ["N", 0.5, 0.5, 0.068], ["N", 0.6667, 0.8333, 0.068], ["N", 0.5, 0.0, 0.068], ["N", 0.6667, 0.3333, 0.068], ["N", 0.8333, 0.6667, 0.068], ["N", 0.8333, 0.1667, 0.068], ["Ga", 0.0, 0.5, 0.1091], ["Ga", 0.1667, 0.8333, 0.1091], ["Ga", 0.0, 0.0, 0.1091], ["Ga", 0.1667, 0.3333, 0.1091], ["Ga", 0.3333, 0.6667, 0.1091], ["Ga", 0.3333, 0.1667, 0.1091], ["Ga", 0.5, 0.5, 0.1091], ["Ga", 0.6667, 0.8333, 0.1091], ["Ga", 0.5, 0.0, 0.1091], ["Ga", 0.6667, 0.3333, 0.1091], ["Ga", 0.8333, 0.6667, 0.1091], ["Ga", 0.8333, 0.1667, 0.1091], ["N", 0.1667, 0.6667, 0.1225], ["N", 0.3333, 1.0, 0.1225], ["N", 0.1667, 0.1667, 0.1225], ["N", 0.3333, 0.5, 0.1225], ["N", 0.5, 0.8333, 0.1225], ["N", 0.5, 0.3333, 0.1225], ["N", 0.6667, 0.6667, 0.1225], ["N", 0.8333, 1.0, 0.1225], ["N", 0.6667, 0.1667, 0.1225], ["N", 0.8333, 0.5, 0.1225], ["N", 0.0, 0.8333, 0.1225], ["N", 1.0, 0.3333, 0.1225], ["Ga", 0.1667, 0.6667, 0.1637], ["Ga", 0.3333, 1.0, 0.1637], ["Ga", 0.1667, 0.1667, 0.1637], ["Ga", 0.3333, 0.5, 0.1637], ["Ga", 0.5, 0.8333, 0.1637], ["Ga", 0.5, 0.3333, 0.1637], ["Ga", 0.6667, 0.6667, 0.1637], ["Ga", 0.8333, 1.0, 0.1637], ["Ga", 0.6667, 0.1667, 0.1637], ["Ga", 0.8333, 0.5, 0.1637], ["Ga", 0.0, 0.8333, 0.1637], ["Ga", 1.0, 0.3333, 0.1637], ["N", 0.0, 0.5, 0.1771], ["N", 0.1667, 0.8333, 0.1771], ["N", 0.0, 0.0, 0.1771], ["N", 0.1667, 0.3333, 0.1771], ["N", 0.3333, 0.6667, 0.1771], ["N", 0.3333, 0.1667, 0.1771], ["N", 0.5, 0.5, 0.1771], ["N", 0.6667, 0.8333, 0.1771], ["N", 0.5, 0.0, 0.1771], ["N", 0.6667, 0.3333, 0.1771], ["N", 0.8333, 0.6667, 0.1771], ["N", 0.8333, 0.1667, 0.1771], ["Ga", 0.0, 0.5, 0.2182], ["Ga", 0.1667, 0.8333, 0.2182], ["Ga", 0.0, 0.0, 0.2182], ["Ga", 0.1667, 0.3333, 0.2182], ["Ga", 0.3333, 0.6667, 0.2182], ["Ga", 0.3333, 0.1667, 0.2182], ["Ga", 0.5, 0.5, 0.2182], ["Ga", 0.6667, 0.8333, 0.2182], ["Ga", 0.5, 0.0, 0.2182], ["Ga", 0.6667, 0.3333, 0.2182], ["Ga", 0.8333, 0.6667, 0.2182], ["Ga", 0.8333, 0.1667, 0.2182], ["N", 0.1667, 0.6667, 0.2316], ["N", 0.3333, 1.0, 0.2316], ["N", 0.1667, 0.1667, 0.2316], ["N", 0.3333, 0.5, 0.2316], ["N", 0.5, 0.8333, 0.2316], ["N", 0.5, 0.3333, 0.2316], ["N", 0.6667, 0.6667, 0.2316], ["N", 0.8333, 1.0, 0.2316], ["N", 0.6667, 0.1667, 0.2316], ["N", 0.8333, 0.5, 0.2316], ["N", 0.0, 0.8333, 0.2316], ["N", 1.0, 0.3333, 0.2316], ["H", 0.3333, 1.0, 0.2531], ["H", 0.1667, 0.1667, 0.2531], ["H", 0.3333, 0.5, 0.2531], ["H", 0.5, 0.8333, 0.2531], ["H", 0.6667, 0.6667, 0.2531], ["H", 0.6667, 0.1667, 0.2531], ["H", 0.8333, 0.5, 0.2531], ["H", 0.0, 0.8333, 0.2531], ["H", 1.0, 0.3333, 0.2531], ["O", 0.6603, 0.5667, 0.7731], ["O", 0.5999, 0.0134, 0.9135], ["Nb", 0.9285, 0.644, 0.8765], ["Nb", 0.7196, 0.2326, 0.6527], ["O", 0.0399, 0.5218, 0.6255], ["Nb", 0.2089, 0.1149, 0.8778], ["O", 0.9987, 0.033, 0.9625], ["O", 0.4332, 0.0346, 0.8173], ["O", 0.997, 0.8891, 0.7422], ["O", 0.8755, 0.3297, 0.8301], ["O", 0.4064, 0.2208, 0.7277], ["Zr", 0.8551, 0.0163, 0.6566], ["O", 0.8084, 0.9439, 0.9158], ["O", 0.8418, 0.6391, 0.6296], ["O", 0.1792, 0.3327, 0.6278], ["O", 0.8245, 0.16, 0.9638], ["O", 0.6767, 0.8626, 0.6294], ["O", 0.7454, 0.878, 0.6884], ["O", 0.5233, 0.7151, 0.908], ["Zr", 0.4988, 0.7424, 0.8631], ["O", 0.4419, 0.4716, 0.7419], ["O", 0.4701, 0.9261, 0.8674], ["O", 0.0732, 0.7226, 0.8526], ["O", 0.8478, 0.2449, 0.9157], ["O", 0.5734, 0.4258, 0.823], ["Nb", 0.3224, 0.3407, 0.6483], ["O", 0.5033, 0.5658, 0.8554], ["Nb", 0.4283, 0.1019, 0.7012], ["Nb", 0.5506, 0.6594, 0.759], ["Zr", 0.8698, 0.9626, 0.8732], ["O", 0.8264, 0.115, 0.866], ["O", 0.3342, 0.8489, 0.9191], ["O", 0.8703, 0.7566, 0.8049], ["Nb", 0.5097, 0.8532, 0.6464], ["O", 0.0333, 0.6613, 0.6842], ["O", 0.9943, 0.9466, 0.681], ["O", 0.3415, 0.7074, 0.8382], ["O", 0.3398, 0.4452, 0.681], ["Zr", 0.2802, 0.8472, 0.8342], ["Zr", 0.511, 0.8391, 0.9389], ["O", 0.1759, 0.8237, 0.7979], ["O", 0.3408, 0.6691, 0.9611], ["O", 0.3143, 0.1101, 0.9104], ["Zr", 0.0086, 0.7781, 0.7772], ["O", 0.1283, 0.819, 0.6309], ["Nb", 0.5271, 0.2262, 0.8123], ["Nb", 0.9688, 0.6035, 0.6489], ["O", 0.6784, 0.0477, 0.6696], ["O", 0.8102, 0.6556, 0.7041], ["Nb", 0.4215, 0.0097, 0.8966], ["O", 0.5106, 0.0241, 0.7212], ["Nb", 0.1456, 0.6688, 0.9385], ["O", 0.2782, 0.9559, 0.683], ["O", 0.4656, 0.7501, 0.741], ["O", 0.8654, 0.7708, 0.8942], ["Zr", 0.8906, 0.5223, 0.7175], ["Zr", 0.3053, 0.3247, 0.715], ["Nb", 0.3048, 0.4769, 0.9371], ["O", 0.7607, 0.5881, 0.8544], ["Zr", 0.7224, 0.7086, 0.9269], ["O", 0.2144, 0.5514, 0.9166], ["Nb", 0.7988, 0.274, 0.862], ["O", 0.0719, 0.1388, 0.8996], ["O", 0.4734, 0.4908, 0.9592], ["O", 0.9763, 0.3967, 0.7215], ["O", 0.4965, 0.9979, 0.6277], ["O", 0.0334, 0.6812, 0.9122], ["O", 0.4136, 0.2458, 0.7858], ["O", 0.1195, 0.2364, 0.7324], ["O", 0.5484, 0.6979, 0.796], ["O", 0.3426, 0.3719, 0.9126], ["O", 0.4795, 0.4568, 0.6277], ["Nb", 0.8704, 0.8331, 0.7126], ["O", 0.5432, 0.0133, 0.9634], ["O", 0.7128, 0.8012, 0.7387], ["O", 0.1774, 0.8115, 0.9633], ["O", 0.8448, 0.4093, 0.6684], ["O", 0.6967, 0.3835, 0.7259], ["O", 0.6614, 0.2865, 0.7847], ["O", 0.9955, 0.005, 0.6287], ["O", 0.0511, 0.0013, 0.8549], ["O", 0.8303, 0.1699, 0.6282], ["O", 0.5642, 0.2112, 0.911], ["O", 0.3755, 0.6994, 0.6269], ["O", 0.3546, 0.1931, 0.9639], ["O", 0.6474, 0.8065, 0.9608], ["Zr", 0.5573, 0.4276, 0.8674], ["Zr", 0.6771, 0.6389, 0.8187], ["O", 0.8094, 0.6749, 0.9588], ["O", 0.4634, 0.8033, 0.6829], ["O", 0.2742, 0.1924, 0.6791], ["O", 0.9559, 0.6128, 0.7535], ["O", 0.1603, 0.3401, 0.9593], ["Zr", 0.6039, 0.9024, 0.7155], ["Nb", 0.9556, 0.2244, 0.7181], ["Nb", 0.6929, 0.1816, 0.9379], ["O", 0.6548, 0.3146, 0.9597], ["O", 0.2753, 0.9776, 0.8679], ["O", 0.6995, 0.8251, 0.8493], ["O", 0.2976, 0.1553, 0.6282], ["O", 0.5563, 0.2056, 0.6738], ["O", 0.613, 0.2556, 0.8542], ["Zr", 0.5729, 0.3684, 0.7581], ["O", 0.9644, 0.1925, 0.6801], ["O", 0.8757, 0.4532, 0.881], ["O", 0.351, 0.2616, 0.8591], ["Zr", 0.9527, 0.1235, 0.934], ["Zr", 0.4709, 0.3065, 0.9346], ["Zr", 0.1592, 0.9905, 0.6551], ["O", 0.6721, 0.3054, 0.6235], ["O", 0.6249, 0.504, 0.9085], ["O", 0.79, 0.0794, 0.7305], ["O", 0.0268, 0.522, 0.9616]]}, "definitions": "The barrier for holes is the channel's valence edge less the insulator's, and that for electrons is the insulator's conduction edge less the channel's. By our own rule, the glass's valence edge passes over one filled level for every 20 anions, which in oxides usually puts it 0.2 to 0.7 eV under the highest, and with nitrogen can put it further. Its conduction edge passes over up to as many empty levels that are spread over fewer than ten atoms.", "run_times": ["r²SCAN and HSE06 on the channel's crystal (4 atoms): 11 s on 16 vCPUs (Intel Xeon).", "melt, quench and vibrations of the glass with PET-MAD, 6 runs (104 atoms): 1,375 to 3,407 s each on 4 vCPUs (AMD EPYC).", "r²SCAN relaxation of the glass in the DFT code, 6 runs (104 atoms): 131 to 710 s each on 16 vCPUs (AMD EPYC, Intel Xeon).", "levels of the glass in the DFT code, once with HSE06 and twice with dielectric-dependent PBE0, 6 runs (104 atoms): 234 to 483 s each on 16 vCPUs (AMD EPYC, Intel Xeon).", "melt and quench of the insulator on the channel with PET-MAD, 10 runs (281 atoms): 686 to 1,755 s each on 16 vCPUs (AMD EPYC, Intel Xeon).", "r²SCAN relaxation of the stack in the DFT code, 10 runs (371 atoms): 655 to 1,370 s each on 16 vCPUs (Intel Xeon)."]}